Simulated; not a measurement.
{"formula": "Li2SiF6", "space_group": "P4_2/mnm", "property": "relaxed structure and formation energy", "method": {"name": "r²SCAN", "program": "dft", "known_error": "On oxides and halides in our tests, it missed measured formation enthalpies by 0.07 eV per atom and volumes by 1% on average. Its competing phases and elements may have used any of our builds. Put on one zero, their energies agreed within 0.13 meV per atom in nine of ten, but about one magnetic run in fifty ended in another state."}, "notes": ["A learned potential took the relaxation's first steps, and DFT finished it. No distortion of lower symmetry was looked for, except any that an order of spins or orbitals brings, so the crystal may be unstable against one.", "The hull is built from a list of measured and predicted phases of these elements, in the same method. Most of those were relaxed by a learned potential and then loosely by DFT, which in a few left the potential's cell as it was.", "A label such as F1 counts that element's sites, in the structure's order.", "The formation energy is relative to bcc Li, diamond Si and F₂ molecules.", "The gap of a halide in r²SCAN is typically 25 to 35% too narrow, by our tests."], "values": {"formation_energy_eV_per_atom": -3.381, "energy_above_hull_meV_per_atom": 0, "cohesive_energy_eV_per_atom": 4.84, "band_gap_eV": 9.37, "gap_is_direct": true, "least_direct_gap_eV": 9.37, "density_g_per_cm3": 3.04, "volume_Å3_per_atom": 9.45, "magnetic_order": "none", "dimensions_of_bonding": 3, "is_polar": false, "nearest_neighbours_Å": {"Si–F": 1.69, "Li–F": 1.99}, "neighbours": {"Li": "6 F (2 at 1.99, 2 at 2.01 and 2 at 2.03 Å) [LiF₆ octahedron, angles 70 to 98°]", "Si": "6 F (4 at 1.69 and 2 at 1.70 Å) [SiF₆ octahedron]", "F1": "1 Si at 1.70 Å and 2 Li at 2.01 Å", "F2": "1 Si at 1.69 Å and 2 Li at 1.99 and 2.03 Å"}, "shortest_distances_of_other_pairs_Å": {"Li–Li": 2.76, "Li–Si": 2.89}, "lowest_mixture_of_other_formulas": [{"formula": "LiSiF5", "space_group": "C2/c", "share_of_atoms": 0.778, "formation_energy_eV_per_atom": -3.344, "structure_is_from": "Alexandria"}, {"formula": "LiF", "space_group": "Fm-3m", "share_of_atoms": 0.222, "formation_energy_eV_per_atom": -3.171, "structure_is_from": "the Materials Project"}], "energy_above_that_mixture_meV_per_atom": -76}, "measured": ["Measured on Li2SiF6 (hexagonal, P321): density 2.8 g/cm³.", "Measured on Li2SiF6 (P321): formation enthalpy -2880 kJ/mol (298.15 K).", "Measured on Li2SiF6 (P321): formation enthalpy -688.9 kcal/mol, or -3.319 eV/atom (298 K)."], "structure": {"cell": {"a": 4.466, "c": 8.534}, "sites": [["Li", "4e", 0, 0, 0.3385], ["Si", "2a", 0, 0, 0], ["F", "4f", 0.269, 0.269, 0], ["F", "8j", 0.3148, 0.3148, 0.3563]], "relaxed_in": "r²SCAN", "before_relaxation": {"source": "a guess, made by putting other elements into another crystal's structure, and relaxing or resizing it with learned potentials", "space_group": "P4_2/mnm", "cell": {"a": 4.46, "c": 8.545}, "sites": [["Li", "4e", 0, 0, 0.3378], ["Si", "2a", 0, 0, 0], ["F", "4f", 0.2696, 0.2696, 0], ["F", "8j", 0.3145, 0.3145, 0.3564]]}}, "notes_on_the_results": {"notes": ["Through its 6 F, Li shares edges with 1 Li and 1 Si, and corners with 4 Li (Li–F–Li 121°) and 4 Si. Through its 6 F, Si shares edges with 2 Li, and corners with 8 Li.", "Another structure of this formula, one from the Materials Project in space group P321, lies 3 meV per atom below the crystal, which counts as a tie, and its volume is about 2% larger.", "The relaxed crystal is itself among the listed phases, one built by analogy with a form of Li₂GeF₆.", "No moments survive from a start with parallel spins.", "The band gap is direct, at Γ."]}, "run_times": {"relaxation_and_ground_state": ["The learned potential PET-MAD, first guess at the structure, which DFT may not use (18 atoms): 15 s on 4 vCPUs (AMD EPYC).", "r²SCAN single point, 2 runs (18 atoms): 13 s (216 k-points) and 14 s (75 k-points, spin-polarised) on 4 vCPUs (Intel Xeon).", "r²SCAN relaxation (18 atoms, 75 k-points, 5 steps): 17 s on 4 vCPUs (Intel Xeon).", "r²SCAN single point with band energies, 2 runs (18 atoms, 75 k-points): 9 s (bands at 3 k-points) and 14 s (bands at 58 k-points) on 4 vCPUs (Intel Xeon).", "Together these used 5.5 vCPU-minutes."]}}